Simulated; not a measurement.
{"formula": "Fe3Ru", "space_group": "Pmmn", "property": "relaxed structure and formation energy", "method": {"name": "r²SCAN", "program": "dft", "known_error": "On magnetic metals in our tests, it missed measured formation enthalpies by 0.08 eV per atom and volumes by 2% on average. Its competing phases and elements may have used any of our builds. Put on one zero, their energies agreed within 0.13 meV per atom in nine of ten, but about one magnetic run in fifty ended in another state."}, "notes": ["A learned potential took the relaxation's first steps, and DFT finished it. No distortion of lower symmetry was looked for, except any that an order of spins or orbitals brings, so the crystal may be unstable against one.", "The hull is built from a list of measured and predicted phases of these elements, in the same method. Most of those were relaxed by a learned potential and then loosely by DFT, which in a few left the potential's cell as it was.", "In our tests the cohesive energies of 22 transition metals missed by 0.4 eV per atom on average, and a compound carries its elements' errors in proportion.", "The states at the Fermi level are averaged over about 0.1 eV.", "A label such as Fe1 counts that element's sites, in the structure's order.", "The formation energy is relative to ferromagnetic bcc Fe and hcp Ru.", "Our list of phases has no other structure of this formula, so none was compared.", "r²SCAN puts the magnetic metals Cr, Fe and Co too low in energy beside many of their compounds, so one that has been made can seem unstable, most of all where that element is among its competing phases. In our tests, the formation energies of CoSb, Co₂P, Zr₂Co, HfCo₂, FeGe, FeSi and Cr₃Si lay about 0.1 to 0.2 eV per atom above measured ones, but those of Pt's alloys with Cr or Fe (CrPt₃, FePt, FePt₃ and Fe₃Pt) lay about as far below.", "r²SCAN can give a metal moments that are too large, or that the real one lacks, and can choose the wrong order."], "values": {"formation_energy_eV_per_atom": 0.15, "energy_above_hull_meV_per_atom": 150, "cohesive_energy_eV_per_atom": 4.92, "band_gap_eV": 0.0, "states_at_fermi_level_per_eV_per_atom": 0.96, "unenhanced_sommerfeld_coefficient_mJ_per_K2_per_mol_of_atoms": 2.26, "density_g_per_cm3": 8.94, "volume_Å3_per_atom": 12.48, "magnetic_order": "antiferromagnetic", "kind_of_order_is_decided_in_this_method": true, "net_moment_μB_per_formula_unit": 0.0, "dimensions_of_bonding": 3, "is_polar": false, "nearest_neighbours_Å": {"Fe–Fe": 2.42, "Fe–Ru": 2.51}, "neighbours": {"Fe1": "4 Ru (2 at 2.51 and 2 at 2.52 Å) and 8 Fe (2 at 2.54, 4 at 2.66 and 2 at 2.72 Å) [anticuboctahedron]", "Fe2": "8 Fe at 2.42 to 2.72 Å and 4 Ru (1 at 2.59, 2 at 2.69 and 1 at 2.74 Å) [anticuboctahedron]", "Ru": "12 Fe at 2.51 to 2.74 Å [anticuboctahedron]"}, "shortest_distances_of_other_pairs_Å": {"Ru–Ru": 3.48}, "lowest_mixture_of_other_formulas": [{"formula": "Fe", "share_of_atoms": 0.75}, {"formula": "Ru", "share_of_atoms": 0.25}], "energy_above_that_mixture_meV_per_atom": 150}, "structure": {"origin_choice": 2, "cell": {"a": 4.276, "b": 5.005, "c": 4.665}, "sites": [["Fe", "2a", 0.25, 0.25, 0.163], ["Fe", "4e", 0.25, 0.0082, 0.6418], ["Ru", "2b", 0.25, 0.75, 0.1227]], "relaxed_in": "r²SCAN", "before_relaxation": {"source": "a calculated one from the Alexandria database", "space_group": "Pmmn", "origin_choice": 2, "cell": {"a": 4.071, "b": 5.053, "c": 4.47}, "sites": [["Fe", "2a", 0.25, 0.25, 0.1725], ["Fe", "4e", 0.25, 0.0004, 0.6577], ["Ru", "2b", 0.25, 0.75, 0.1634]]}}, "run_times": {"relaxation_and_ground_state": ["The learned potential PET-OMat, first guess at the structure, which DFT may not use (8 atoms): 6 s on 4 vCPUs (Intel Xeon).", "r²SCAN single point, 26 runs (8 atoms): from 11 s (420 k-points, light settings) to 31 s (420 k-points, spin-polarised, light settings) on 4 vCPUs, summing to 10 min.", "r²SCAN single point, 42 runs (spin-polarised): from 7 s to 37 s (both of those: 8 atoms, 420 k-points, light settings) on 16 vCPUs, summing to 8.7 min.", "r²SCAN relaxation, 13 runs (spin-polarised): from 13 s (8 atoms, 360 k-points, 4 steps) to 49 s (8 atoms, 360 k-points, 13 steps) on 16 vCPUs, summing to 6.3 min.", "r²SCAN single point with band energies (16 atoms, 448 k-points, bands at 210 k-points, spin-polarised): 2.5 min on 16 vCPUs (Intel Xeon).", "Together these used 5.4 vCPU-hours."]}}